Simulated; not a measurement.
{"formula": "HfRh4In3", "space_group": "I4/mmm", "property": "optical response and colour of a metal", "method": {"name": "r²SCAN", "program": "dft", "known_error": "In our tests on 21 metals, its reflectance near 633 nm missed the measured one by 4 percentage points in the median, but by 19 to 28 in copper, TiN and AuAl₂, and in an earlier test by 38 in VN."}, "notes": ["The spectrum is that of independent particles, without local fields or spin–orbit coupling. The free electrons' damping isn't calculated, but taken as 0.1 eV. The transitions between bands are smeared by 0.1 eV, and their lifetimes, which would smooth peaks and dips, are left out.", "A reflectance is a flat surface's at normal incidence, and the colour is that of its mirror reflection in daylight. They and ε are means over polarisations. The film is free-standing and has that mean ε, and the sunlight is AM1.5G. The sphere is far smaller than the wavelength, and a value for a range is a mean over photon energy.", "The lowest plasmon is taken as the first energy at which ε₁ rises through zero with an ε₂ under 2, or under 5 if that zero is sharp. The strongest peak of energy loss can lie far higher. Over 8 eV ε₁ often grazes zero, so the plasmon can be many eV wide, and another zero could have counted. Its energy hasn't been tested against measurement."], "structure": {"cell": {"a": 4.378, "c": 13.824}, "sites": [["Hf", "2a", 0, 0, 0], ["Rh", "8g", 0, 0.5, 0.1234], ["In", "2b", 0, 0, 0.5], ["In", "4e", 0, 0, 0.2506]], "relaxed_in": "r²SCAN", "starting_structure": "a calculated one from the Alexandria database"}, "values": {"unscreened_plasma_energy_of_free_electrons_eV": 4.14, "least_unscreened_plasma_energy_over_polarisations_eV": 3.32, "polarisation_of_plasmon_and_onset": "along c", "lowest_plasmon_eV": 13.39, "interband_onset_eV": null, "reflectance_percent": {"450 nm": 47, "550 nm": 50, "633 nm": 52, "650 nm": 52}, "permittivity_at_633_nm": {"ε1": 7.3, "ε2": 22}, "interband_ε2": {"0.5 eV": 24, "0.75 eV": 17, "1 eV": 22, "1.25 eV": 22, "1.5 eV": 17, "2 eV": 22, "3 eV": 14, "5 eV": 9.8}, "colour_CIELAB": {"L*": 77, "a*": 0, "b*": 3, "C*": 3}, "sunlight_absorbed_by_an_opaque_piece_percent": 48, "daylight_through_a_10_nm_film_percent": 23, "width_of_hyperbolic_range_eV": 0.0, "absorption_of_a_small_sphere_in_water_um2_per_um3": {"400 to 700 nm": 13, "700 to 1350 nm": 5.3}, "mean_interband_ε2_from_800_to_2500_nm": 20}, "ground_state": {"method": "r²SCAN", "program": "dft", "energy_above_hull_meV_per_atom": 0, "magnetic_order": "none"}, "notes_on_the_results": {"notes": ["The free electrons' plasma energy is 4.14 eV (3.3 across c and 5.4 along c). The plasmon is given for light polarised along c, where the crystal conducts best. That polarisation's ε₁ first rises through zero at 1.51 eV, but with an ε₂ of 22 that is too damped to count as a plasmon. The lowest zero that is sharp, or has little loss, is the plasmon at 13.39 eV.", "Up to 8 eV, the mean ε₂ of the transitions between bands has local peaks of 23 at 1.1 eV and 22 at 2.0 eV. For light polarised along c, the ε₂ of the transitions between bands is already over 1 at 0.3 eV, the lowest energy that is looked at, so no onset is given. A clear window, in which it stays under 1 just above the plasmon, is looked for only where the plasmon lies under 5 eV.", "At 633 nm, by axis, ε is 11 + 23i across c and −0.81 + 21i along c. Depending on the polarisation, it reflects 51% across c and 55% along c, a contrast of 4 points.", "The absorption of a small sphere of it in water has no strong, clear peak between 0.5 and 5 eV, but rises to 48 μm² per μm³ by 5 eV. The sphere's plasmon needs ε₁ near −3.5 and a small ε₂.", "From 3.78 eV to 4.92 eV, ε₁ is negative for one polarisation and positive for another, and that is the widest of several such stretches. But to count as hyperbolic it has to be larger in size than ε₂ in both, and no such range is 0.05 eV wide. Within that stretch it comes nearest at 4.40 eV, where ε is 2.1 + 12i across c and −0.75 + 9.5i along c."]}, "run_times": {"this_property": ["r²SCAN single point with independent-particle optics (8 atoms, 512 k-points, 65 empty bands, k·p interpolation between the k-points): 17 min on 4 vCPUs (AMD EPYC)."]}}